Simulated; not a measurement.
{"formula": "Sr4AgAu", "space_group": "P4/mmm", "property": "plasma frequency and Fermi velocity", "method": {"name": "r²SCAN", "program": "The DFT code and BoltzTraP2 26.3.1", "known_error": "In our tests on 28 metals, its plasma frequencies missed the measured ones by 13% in the median and were mostly too high, most of all in the magnets Fe and FeSn, at 1.7 and 2.6 times the measured."}, "notes": ["BoltzTraP2 interpolated the bands from 100 irreducible k-points. The sums over the Fermi surface are at 300 K, without spin–orbit coupling. The plasma frequency is Drude's, unscreened. All electrons are taken to have one mean free path λ, which isn't calculated. Correlations that make electrons heavier are left out.", "These are the figures of the magnetic order that is given, and can change much with that order."], "caution": "The crystal's structure or ground state is in some doubt; see the notes after the results.", "values": {"plasma_frequency_eV": 2.94, "rms_fermi_velocity_1e5_m_per_s": 3.96, "resistivity_times_mean_free_path_1e-16_ohm_m2": 25.2, "lowest_plasma_frequency_eV": 2.81, "highest_plasma_frequency_eV": 3.17, "resistivity_times_mean_free_path_along_best_axis_1e-16_ohm_m2": 22.6, "resistivity_times_mean_free_path_along_worst_axis_1e-16_ohm_m2": 26.8, "spin_polarisation_of_current_percent": -24}, "structure": {"cell": {"a": 5.463, "c": 7.704}, "sites": [["Sr", "4i", 0, 0.5, 0.2565], ["Ag", "1a", 0, 0, 0], ["Au", "1d", 0.5, 0.5, 0.5]], "relaxed_in": "r²SCAN", "starting_structure": "a calculated one from the Alexandria database"}, "ground_state": {"method": "r²SCAN", "program": "dft", "energy_above_hull_meV_per_atom": 84, "magnetic_order": "ferromagnetic", "kind_of_order_is_decided_in_this_method": false}, "notes_on_the_results": {"notes": ["The plasma frequency is 2.81 eV in the ab plane and 3.17 along c, with a root mean square of 2.94.", "The resistivity times λ is 26.8 × 10⁻¹⁶ Ω m² in the ab plane and 22.6 along c, with a harmonic mean of 25.2.", "The mean plasma frequency is 1.81 eV for the majority spin and 2.32 eV for the minority spin, which add in squares. In these sums the two spins have 0.42 and 0.39 states per eV and atom, with root-mean-square velocities of 3.37 and 4.51 × 10⁵ m/s. With one relaxation time, the current's spin polarisation is 24%, in favour of the minority spin.", "The remaining notes are on the crystal's structure and ground state.", "The magnetic order is undecided, since no order with opposed spins was tried. DFT often gives a metal weak moments that the real one lacks, so this one's may not be real."]}, "run_times": {"this_property": ["r²SCAN single point with band energies, 3 runs (6 atoms, 392 k-points, spin-polarised): from 13 s (bands at 100 k-points) to 31 s (bands at 42 k-points) on 16 vCPUs, summing to 69 s.", "BoltzTraP2, band interpolation and Boltzmann transport, 2 runs (6 atoms, 10 bands): 4 s (42 irreducible k-points) and 5 s (100 irreducible k-points) on 4 vCPUs (AMD EPYC).", "Together these used 19 vCPU-minutes."]}}